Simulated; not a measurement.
{"series": "Core levels of the products of the adsorption of aldehydes and ketones on amorphous SiO₂ with 4.1 OH per nm²", "what_changes": "the groups on the carbonyl", "about": "These values are gathered from the members' own records, and the series may have further members that aren't given here. A pair of members is compared in the methods that have both. The methods disagree on it if two put it in opposite orders, each by more than any stated margin, and it's otherwise too close to tell if one is within that margin. Signs are counted likewise. A percentage is null where the mean size is within the margin. Agreement between methods doesn't show that they're right.", "quantities": [{"quantity": "O 1s binding energy from the clean face's vacuum level, in eV", "methods_and_checks": ["Plane-wave PAW DFT in VASP 6.6.1, as the difference of total energies with and without a core hole, corrected on a surface for the hole's periodic images. Each functional takes the same structure, which r²SCAN+rVV10 in our DFT code relaxed, mostly from a learned potential's proposal. Each element's binding energies are tied to one measured line, so the functionals' agreement on their size shows little, and it's their changes between members that test them. The runs have a frozen core, and on our test molecules r²SCAN's 2p shifts of Al, Si, P and S were on average 6 to 7% larger than all-electron PySCF's, by up to 0.6 eV, and some metals' were off by as large a share or more. A small shift whose initial- and final-state parts nearly cancel can be off by a larger one. A member with unlike atoms of an element gives the sort that its note names. Unless the quantity names an element, that atom can be of another element from one member to the next, as the one that binds comes first. Outside metals each face has its own zero, its vacuum level, so a change of binding energy between faces includes that of their potentials, and spectra wouldn't show it as it stands. Members can differ in their site and coverage, and their own records have the known errors."], "members": [{"member": "HCHO", "note": "1s of O in CH2O, bonded to C, and to Si of the surface; its sort is unchecked against measurements", "r²SCAN": 538.48, "HSE06": 538.46, "PBEsol": 538.48}, {"member": "MeCHO", "note": "1s of O in C2H4O, bonded to C, and to Si of the surface; its sort is unchecked against measurements", "r²SCAN": 538.38, "HSE06": 538.38, "PBEsol": 538.43}, {"member": "acetone", "note": "1s of O in C3H6O, bonded to C, and to Si of the surface; its sort is unchecked against measurements", "r²SCAN": 538.41, "HSE06": 538.42, "PBEsol": 538.46}, {"member": "butanal", "note": "1s of O in C4H8O, bonded to C, and to Si of the surface; its sort is unchecked against measurements", "r²SCAN": 538.45, "HSE06": 538.45, "PBEsol": 538.48}, {"member": "benzaldehyde", "note": "1s of O in C7H6O, bonded to C, and to Si of the surface; its sort is unchecked against measurements", "r²SCAN": 538.41, "HSE06": 538.42, "PBEsol": 538.45}], "agreement": {"margin": 0.1, "all methods": {"on_each_member's_sign": {"agree": 5, "disagree": 0}, "on_each_pair's_order": {"agree": 0, "disagree": 0, "too_close_to_tell": 10}}, "HSE06 against r²SCAN": {"on_each_member's_sign": {"agree": 5, "disagree": 0}, "on_each_pair's_order": {"agree": 0, "disagree": 0, "too_close_to_tell": 10}, "mean_difference": 0.0, "mean_absolute_difference_as_percent_of_the_mean_size": 0.0, "mean_absolute_difference_in_changes_between_members_as_percent_of_their_mean_size": null}, "PBEsol against r²SCAN": {"on_each_member's_sign": {"agree": 5, "disagree": 0}, "on_each_pair's_order": {"agree": 0, "disagree": 0, "too_close_to_tell": 10}, "mean_difference": 0.034, "mean_absolute_difference_as_percent_of_the_mean_size": 0.0, "mean_absolute_difference_in_changes_between_members_as_percent_of_their_mean_size": null}}}, {"quantity": "shift of the named atom's line from the free molecule's, in eV", "methods_and_checks": ["Plane-wave PAW DFT in VASP 6.6.1, as the difference of total energies with and without a core hole, corrected on a surface for the hole's periodic images. Each functional takes the same structure, which r²SCAN+rVV10 in our DFT code relaxed, mostly from a learned potential's proposal. Each element's binding energies are tied to one measured line, so the functionals' agreement on their size shows little, and it's their changes between members that test them. The runs have a frozen core, and on our test molecules r²SCAN's 2p shifts of Al, Si, P and S were on average 6 to 7% larger than all-electron PySCF's, by up to 0.6 eV, and some metals' were off by as large a share or more. A small shift whose initial- and final-state parts nearly cancel can be off by a larger one. A member with unlike atoms of an element gives the sort that its note names. Unless the quantity names an element, that atom can be of another element from one member to the next, as the one that binds comes first. Outside metals each face has its own zero, its vacuum level, so a change of binding energy between faces includes that of their potentials, and spectra wouldn't show it as it stands. Members can differ in their site and coverage, and their own records have the known errors."], "members": [{"member": "HCHO", "note": "1s of O in CH2O, bonded to C, and to Si of the surface; counted from free HCHO's O bonded to C; its sort is unchecked against measurements", "r²SCAN": -0.97, "HSE06": -0.96, "PBEsol": -1.12}, {"member": "MeCHO", "note": "1s of O in C2H4O, bonded to C, and to Si of the surface; counted from free MeCHO's O bonded to C; its sort is unchecked against measurements", "r²SCAN": -0.08, "HSE06": -0.08, "PBEsol": -0.14}, {"member": "acetone", "note": "1s of O in C3H6O, bonded to C, and to Si of the surface; counted from free acetone's O bonded to C; its sort is unchecked against measurements", "r²SCAN": 0.63, "HSE06": 0.62, "PBEsol": 0.57}, {"member": "butanal", "note": "1s of O in C4H8O, bonded to C, and to Si of the surface; counted from free butanal's O bonded to C; its sort is unchecked against measurements", "r²SCAN": 0.25, "HSE06": 0.25, "PBEsol": 0.19}, {"member": "benzaldehyde", "note": "1s of O in C7H6O, bonded to C, and to Si of the surface; counted from free benzaldehyde's O bonded to C; its sort is unchecked against measurements", "r²SCAN": 1.01, "HSE06": 1.02, "PBEsol": 0.95}], "agreement": {"margin": 0.1, "all methods": {"on_each_member's_sign": {"agree": 4, "disagree": 0, "too_close_to_tell": 1}, "on_each_pair's_order": {"agree": 10, "disagree": 0}}, "HSE06 against r²SCAN": {"on_each_member's_sign": {"agree": 4, "disagree": 0, "too_close_to_tell": 1}, "on_each_pair's_order": {"agree": 10, "disagree": 0}, "mean_difference": 0.002, "mean_absolute_difference_as_percent_of_the_mean_size": 1.0, "mean_absolute_difference_in_changes_between_members_as_percent_of_their_mean_size": 1.1}, "PBEsol against r²SCAN": {"on_each_member's_sign": {"agree": 4, "disagree": 0, "too_close_to_tell": 1}, "on_each_pair's_order": {"agree": 10, "disagree": 0}, "mean_difference": -0.078, "mean_absolute_difference_as_percent_of_the_mean_size": 13.3, "mean_absolute_difference_in_changes_between_members_as_percent_of_their_mean_size": 3.9}}}, {"quantity": "C 1s binding energy from the clean face's vacuum level, in eV", "methods_and_checks": ["Plane-wave PAW DFT in VASP 6.6.1, as the difference of total energies with and without a core hole, corrected on a surface for the hole's periodic images. Each functional takes the same structure, which r²SCAN+rVV10 in our DFT code relaxed, mostly from a learned potential's proposal. Each element's binding energies are tied to one measured line, so the functionals' agreement on their size shows little, and it's their changes between members that test them. The runs have a frozen core, and on our test molecules r²SCAN's 2p shifts of Al, Si, P and S were on average 6 to 7% larger than all-electron PySCF's, by up to 0.6 eV, and some metals' were off by as large a share or more. A small shift whose initial- and final-state parts nearly cancel can be off by a larger one. A member with unlike atoms of an element gives the sort that its note names. Unless the quantity names an element, that atom can be of another element from one member to the next, as the one that binds comes first. Outside metals each face has its own zero, its vacuum level, so a change of binding energy between faces includes that of their potentials, and spectra wouldn't show it as it stands. Members can differ in their site and coverage, and their own records have the known errors."], "members": [{"member": "HCHO", "note": "1s of C in CH2O, bonded to 2 H and O, and to O of the surface; its sort is unchecked against measurements", "r²SCAN": 294.39, "HSE06": 294.47, "PBEsol": 294.22}, {"member": "MeCHO", "note": "1s of C in C2H4O, bonded to H, O and C, and to O of the surface; its sort is unchecked against measurements", "r²SCAN": 294.12, "HSE06": 294.22, "PBEsol": 294.01}, {"member": "acetone", "note": "1s of C in C3H6O, bonded to O and 2 C, and to O of the surface; its sort is unchecked against measurements", "r²SCAN": 294.38, "HSE06": 294.52, "PBEsol": 294.31}, {"member": "butanal", "note": "1s of C in C4H8O, bonded to H, O and C, and to O of the surface; its sort is unchecked against measurements", "r²SCAN": 294.02, "HSE06": 294.14, "PBEsol": 293.91}, {"member": "benzaldehyde", "note": "1s of C in C7H6O, bonded to H, O and C, and to O of the surface; its sort is unchecked against measurements", "r²SCAN": 294.06, "HSE06": 294.2, "PBEsol": 293.94}], "agreement": {"margin": 0.1, "all methods": {"on_each_member's_sign": {"agree": 5, "disagree": 0}, "on_each_pair's_order": {"agree": 6, "disagree": 0, "too_close_to_tell": 4}}, "HSE06 against r²SCAN": {"on_each_member's_sign": {"agree": 5, "disagree": 0}, "on_each_pair's_order": {"agree": 6, "disagree": 0, "too_close_to_tell": 4}, "mean_difference": 0.116, "mean_absolute_difference_as_percent_of_the_mean_size": 0.0, "mean_absolute_difference_in_changes_between_members_as_percent_of_their_mean_size": 15.1}, "PBEsol against r²SCAN": {"on_each_member's_sign": {"agree": 5, "disagree": 0}, "on_each_pair's_order": {"agree": 6, "disagree": 0, "too_close_to_tell": 4}, "mean_difference": -0.116, "mean_absolute_difference_as_percent_of_the_mean_size": 0.0, "mean_absolute_difference_in_changes_between_members_as_percent_of_their_mean_size": 19.8}}}, {"quantity": "shift from the substrate's own line, of a surface atom that the species has changed, in eV", "methods_and_checks": ["Plane-wave PAW DFT in VASP 6.6.1, as the difference of total energies with and without a core hole, corrected on a surface for the hole's periodic images. Each functional takes the same structure, which r²SCAN+rVV10 in our DFT code relaxed, mostly from a learned potential's proposal. Each element's binding energies are tied to one measured line, so the functionals' agreement on their size shows little, and it's their changes between members that test them. The runs have a frozen core, and on our test molecules r²SCAN's 2p shifts of Al, Si, P and S were on average 6 to 7% larger than all-electron PySCF's, by up to 0.6 eV, and some metals' were off by as large a share or more. A small shift whose initial- and final-state parts nearly cancel can be off by a larger one. A member with unlike atoms of an element gives the sort that its note names. Unless the quantity names an element, that atom can be of another element from one member to the next, as the one that binds comes first. Outside metals each face has its own zero, its vacuum level, so a change of binding energy between faces includes that of their potentials, and spectra wouldn't show it as it stands. Members can differ in their site and coverage, and their own records have the known errors."], "members": [{"member": "HCHO", "note": "2p3/2 of surface Si bonded to 3 O, and to O of the species; its sort is unchecked against measurements", "r²SCAN": -0.04, "HSE06": -0.04, "PBEsol": -0.01}, {"member": "MeCHO", "note": "1s of surface O bonded to Si, and to C of the species; its sort is unchecked against measurements", "r²SCAN": -0.04, "HSE06": -0.02, "PBEsol": 0.02}, {"member": "acetone", "note": "1s of surface O bonded to Si, and to C of the species; its sort is unchecked against measurements", "r²SCAN": -0.09, "HSE06": -0.07, "PBEsol": -0.03}, {"member": "butanal", "note": "1s of surface O bonded to Si, and to C of the species; its sort is unchecked against measurements", "r²SCAN": 0.0, "HSE06": 0.03, "PBEsol": 0.06}, {"member": "benzaldehyde", "note": "1s of surface O bonded to Si, and to C of the species; its sort is unchecked against measurements", "r²SCAN": -0.09, "HSE06": -0.06, "PBEsol": -0.03}], "agreement": {"margin": 0.1, "all methods": {"on_each_member's_sign": {"agree": 0, "disagree": 0, "too_close_to_tell": 5}, "on_each_pair's_order": {"agree": 0, "disagree": 0, "too_close_to_tell": 10}}, "HSE06 against r²SCAN": {"on_each_member's_sign": {"agree": 0, "disagree": 0, "too_close_to_tell": 5}, "on_each_pair's_order": {"agree": 0, "disagree": 0, "too_close_to_tell": 10}, "mean_difference": 0.02, "mean_absolute_difference_as_percent_of_the_mean_size": null, "mean_absolute_difference_in_changes_between_members_as_percent_of_their_mean_size": null}, "PBEsol against r²SCAN": {"on_each_member's_sign": {"agree": 0, "disagree": 0, "too_close_to_tell": 5}, "on_each_pair's_order": {"agree": 0, "disagree": 0, "too_close_to_tell": 10}, "mean_difference": 0.054, "mean_absolute_difference_as_percent_of_the_mean_size": null, "mean_absolute_difference_in_changes_between_members_as_percent_of_their_mean_size": null}}}]}